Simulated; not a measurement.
{"formula": "KFeCl3", "space_group": "C2/m", "property": "relaxed structure and formation energy", "method": {"name": "r²SCAN+U+rVV10 (U = 2.5 eV on Fe)", "program": "dft", "known_error": "On oxides and halides with a U in our tests, it missed measured formation enthalpies by 0.03 eV per atom and volumes by 2% on average. Its competing phases and elements may have used any of our builds. Put on one zero, their energies agreed within 0.13 meV per atom in nine of ten, but about one magnetic run in fifty ended in another state."}, "notes": ["A learned potential took the relaxation's first steps, and DFT finished it. No distortion of lower symmetry was looked for, except any that an order of spins or orbitals brings, so the crystal may be unstable against one.", "The hull is built from a list of measured and predicted phases of these elements, in the same method. Most of those were relaxed by a learned potential and then loosely by DFT, which in a few left the potential's cell as it was.", "The energies of the metals with a U, and of O₂, F₂ and Cl₂, each have a shift that is fitted to measured formation enthalpies.", "A label such as Cl1 counts that element's sites, in the structure's order.", "The formation energy is relative to bcc K, Fe's fitted energy and Cl₂'s fitted energy.", "Its gap is called direct or indirect in the zone of the magnetic cell, which is twice as large as the crystal's primitive cell and folds its bands.", "In our tests on five chlorides and bromides, the gap in r²SCAN with a U was up to 1.5 eV too narrow.", "r²SCAN+U+rVV10 can choose the wrong magnetic order, or give one to a crystal that really has none."], "caution": "Some of these results are doubtful; see the notes after them.", "structure": {"cell": {"a": 12.602, "b": 9.549, "c": 4.457, "beta": 89.11}, "sites": [["K", "4i", 0.2175, 0, 0.7472], ["Fe", "4g", 0, 0.3192, 0], ["Cl", "4i", 0.3966, 0, 0.2393], ["Cl", "8j", 0.1275, 0.2026, 0.2535]], "relaxed_in": "r²SCAN+U+rVV10 (U = 2.5 eV on Fe)", "before_relaxation": {"source": "a calculated one from the Alexandria database", "space_group": "C2/m", "cell": {"a": 12.469, "b": 9.17, "c": 5.065, "beta": 93.03}, "sites": [["K", "4i", 0.1988, 0, 0.7452], ["Fe", "4g", 0, 0.3475, 0], ["Cl", "4i", 0.395, 0, 0.243], ["Cl", "8j", 0.1227, 0.2089, 0.2317]]}}, "values": {"formation_energy_eV_per_atom": -1.603, "energy_above_hull_meV_per_atom": 68, "band_gap_eV": 3.13, "gap_is_direct": true, "least_direct_gap_eV": 3.13, "density_g_per_cm3": 2.49, "volume_Å3_per_atom": 26.81, "magnetic_order": "antiferromagnetic", "kind_of_order_is_decided_in_this_method": true, "net_moment_μB_per_formula_unit": 0.0, "dimensions_of_bonding": 3, "is_polar": false, "nearest_neighbours_Å": {"Fe–Cl": 2.27, "K–Cl": 3.15}, "neighbours": {"K": "8 Cl (2 at 3.15, 4 at 3.17 and 2 at 3.45 Å)", "Fe": "4 Cl (2 at 2.27 and 2 at 2.40 Å) [FeCl₄, with angles of 88, 101 and 121°]", "Cl1": "2 Fe at 2.40 Å (92° apart) and 2 K at 3.17 Å", "Cl2": "1 Fe at 2.27 Å and 3 K (1 at 3.15, 1 at 3.17 and 1 at 3.45 Å)"}, "shortest_distances_of_other_pairs_Å": {"Fe–Fe": 3.45}, "lowest_mixture_of_other_formulas": [{"formula": "K3Fe2Cl7", "space_group": "I4/mmm", "share_of_atoms": 0.8, "formation_energy_eV_per_atom": -1.743, "structure_is_by_analogy": true}, {"formula": "FeCl2", "space_group": "C2/m", "share_of_atoms": 0.2, "formation_energy_eV_per_atom": -1.217, "structure_is_from": "the Materials Project"}], "energy_above_that_mixture_meV_per_atom": 35}, "measured": ["Measured on KFeCl3 (Pnma): volume 23.71 Å³/atom (diffraction).", "Measured on KFeCl3 (Pnma): volume 23.70 Å³/atom (diffraction)."], "notes_on_the_results": {"notes": ["Through its 4 Cl, Fe shares an edge with 1 Fe. That count leaves out K.", "The crystal lies 68 meV per atom above another structure of this formula, a measured one (COD 1523981) in space group Pnma. That structure has a formation energy of −1.671 eV per atom and 23.2 Å³ per atom, and is listed with 20 atoms in its primitive cell. On its own mesh of k-points, that structure's gap is 3.4 eV in r²SCAN+U+rVV10 (a full calculation may find another magnetic order, and a gap that differs by about 1 eV).", "Occupations of the d shells' natural orbitals, out of 1 for each spin, with U = 2.5 eV on Fe: Fe, majority 1.00 × 4, 0.99 and minority 0.99, 0.11, 0.10, 0.05, 0.04.", "The electrons with a U may settle in several states, and this is the lowest that a search found in this cell."]}, "run_times": {"relaxation_and_ground_state": ["The learned potential PET-OMat, first guess at the structure, which DFT may not use (10 atoms): 11 s on 4 vCPUs (AMD EPYC).", "r²SCAN+U+rVV10 single point, 9 runs (10 atoms): from 8 s (40 k-points, light settings) to 30 s (36 k-points, spin-polarised) on 4 vCPUs (Intel Xeon), summing to 2.9 min.", "r²SCAN+U+rVV10 single point, 20 runs (spin-polarised): from 8 s (10 atoms, 96 k-points, light settings) to 52 s (20 atoms, 90 k-points) on 16 vCPUs, summing to 5.4 min.", "r²SCAN+U+rVV10 search for the lowest filling of the orbitals, 2 runs (spin-polarised, light settings): 54 s (20 atoms, 8 k-points) and 2.0 min (10 atoms, 12 k-points) on 4 vCPUs (Intel Xeon).", "r²SCAN+U+rVV10 relaxation, 2 runs (10 atoms, spin-polarised): 8 s (40 k-points, 2 steps) and 18 s (36 k-points, 7 steps) on 16 vCPUs (Intel Xeon).", "r²SCAN+U+rVV10 single point with band energies, 2 runs (20 atoms, 90 k-points, spin-polarised): 65 s (bands at 52 k-points) and 2.1 min (bands at 107 k-points) on 16 vCPUs (Intel Xeon).", "Together these used 2.8 vCPU-hours."]}}